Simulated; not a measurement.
{"formula": "VSbO2Br", "space_group": "P2_1/m", "property": "relaxed structure and formation energy", "method": {"name": "r²SCAN+U (U = 1 eV on V)", "program": "dft", "known_error": "On oxides and halides with a U in our tests, it missed measured formation enthalpies by 0.03 eV per atom and volumes by 1% on average. Its competing phases and elements may have used any of our builds. Put on one zero, their energies agreed within 0.13 meV per atom in nine of ten, but about one magnetic run in fifty ended in another state."}, "notes": ["A learned potential took the relaxation's first steps, and DFT finished it. No distortion of lower symmetry was looked for, except any that an order of spins or orbitals brings, so the crystal may be unstable against one.", "The values with spin–orbit coupling rest on a further run, with no atom moved and the spins started along c. All the others leave it out.", "The hull is built from a list of measured and predicted phases of these elements, in the same method. Most of those were relaxed by a learned potential and then loosely by DFT, which in a few left the potential's cell as it was.", "The energies of the metals with a U, and of O₂, F₂ and Cl₂, each have a shift that is fitted to measured formation enthalpies.", "A label such as O1 counts that element's sites, in the structure's order.", "Our list of phases has no other structure of this formula, so none was compared.", "Its gap is called direct or indirect in the zone of the magnetic cell, which is twice as large as the crystal's primitive cell and folds its bands.", "In our tests on oxides, the gap in r²SCAN with a U missed measured ones by 0.5 eV on average, and was about as often too wide as too narrow.", "r²SCAN+U can choose the wrong magnetic order, or give one to a crystal that really has none."], "values": {"formation_energy_eV_per_atom": -1.504, "energy_above_hull_meV_per_atom": 196, "band_gap_eV": 2.3, "gap_is_direct": false, "least_direct_gap_eV": 2.31, "density_g_per_cm3": 5.3, "volume_Å3_per_atom": 17.85, "magnetic_order": "antiferromagnetic", "kind_of_order_is_decided_in_this_method": true, "net_moment_μB_per_formula_unit": 0.0, "formation_energy_with_spin_orbit_eV_per_atom": -1.496, "band_gap_with_spin_orbit_eV": 2.28, "dimensions_of_bonding": 3, "is_polar": false, "nearest_neighbours_Å": {"Sb–O": 2.03, "V–O": 2.13, "V–Br": 2.71}, "neighbours": {"V": "4 O (1 at 2.13, 2 at 2.19 and 1 at 2.92 Å) and 3 Br (2 at 2.71 and 1 at 2.78 Å)", "Sb": "4 O (1 at 2.03, 2 at 2.08 and 1 at 2.18 Å), 1 V at 3.47 Å, 2 Sb at 3.48 Å and 2 Br at 3.49 Å [1 more Br at 3.62 Å]", "O1": "1 Sb at 2.03 Å and 3 V (1 at 2.13 and 2 at 2.19 Å)", "O2": "3 Sb (2 at 2.08 and 1 at 2.18 Å) and 1 V at 2.92 Å", "Br": "3 V (2 at 2.71 and 1 at 2.78 Å) and 2 Sb at 3.49 Å"}, "shortest_distances_of_other_pairs_Å": {"V–V": 3.14}, "lowest_mixture_of_other_formulas": [{"formula": "V2O3", "space_group": "C2/c", "share_of_atoms": 0.5, "formation_energy_eV_per_atom": -2.517, "structure_is_from": "the Materials Project"}, {"formula": "SbOBr", "space_group": "P2_1/c", "share_of_atoms": 0.3, "formation_energy_eV_per_atom": -1.169, "structure_is_from": "the Materials Project"}, {"formula": "SbBr3", "space_group": "Pnma", "share_of_atoms": 0.133, "formation_energy_eV_per_atom": -0.686, "structure_is_from": "the Materials Project"}, {"formula": "Sb", "share_of_atoms": 0.067}], "energy_above_that_mixture_meV_per_atom": 196}, "structure": {"cell": {"a": 6.276, "b": 3.657, "c": 8.122, "beta": 106.79}, "sites": [["V", "2e", 0.1912, 0.25, 0.4747], ["Sb", "2e", 0.1551, 0.25, 0.8933], ["O", "2e", 0.982, 0.25, 0.6398], ["O", "2e", 1.0006, 0.25, 0.1015], ["Br", "2e", 0.5362, 0.25, 0.3235]], "relaxed_in": "r²SCAN+U (U = 1 eV on V)", "before_relaxation": {"source": "a calculated one from the Open Quantum Materials Database", "space_group": "P2_1/m", "cell": {"a": 6.32, "b": 3.787, "c": 7.861, "beta": 106.58}, "sites": [["V", "2e", 0.1956, 0.25, 0.4695], ["Sb", "2e", 0.1612, 0.25, 0.8993], ["O", "2e", 0.9779, 0.25, 0.6394], ["O", "2e", 0.9838, 0.25, 0.0953], ["Br", "2e", 0.5383, 0.25, 0.3186]]}}, "notes_on_the_results": {"notes": ["Through its 4 O and 3 Br, V shares a face with 1 Sb, edges with 6 V and 2 Sb, and corners with 5 Sb. Through its 4 O and 2 Br, Sb shares a face with 1 V, edges with 2 V and 4 Sb, and corners with 5 V.", "The formation energy is relative to V's fitted energy, rhombohedral Sb, O₂'s fitted energy and solid Br₂.", "Occupations of the d shells' natural orbitals, out of 1 for each spin, with U = 1 eV on V: V, majority 0.99 × 2, 0.98, 0.15, 0.14 and minority 0.12, 0.11, 0.04 × 2, 0.03."]}, "run_times": {"relaxation_and_ground_state": ["The learned potential PET-OMat, first guess at the structure, which DFT may not use (10 atoms): 9 s on 4 vCPUs (AMD EPYC).", "r²SCAN+U single point, 12 runs: from 9 s (10 atoms, 48 k-points, light settings) to 22 s (20 atoms, 30 k-points, spin-polarised, light settings) on 4 vCPUs (Intel Xeon), summing to 3.2 min.", "r²SCAN+U single point, 4 runs (spin-polarised): from 7 s (20 atoms, 24 k-points, light settings) to 18 s (20 atoms, 120 k-points) on 16 vCPUs (Intel Xeon), summing to 45 s.", "r²SCAN+U relaxation, 2 runs (spin-polarised): 7 s (10 atoms, 48 k-points, 8 steps) and 22 s (20 atoms, 30 k-points, 7 steps) on 16 vCPUs.", "r²SCAN+U single point with band energies, 3 runs (20 atoms, spin-polarised): from 13 s (18 k-points, bands at 12 k-points) to 43 s (120 k-points, bands at 69 k-points) on 16 vCPUs (Intel Xeon), summing to 86 s.", "r²SCAN+U+SOC single point with band energies (20 atoms, 18 k-points, bands at 12 k-points): 28 s on 16 vCPUs (Intel Xeon).", "Together these used 63 vCPU-minutes."]}}